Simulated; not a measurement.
{"formula": "Th2S5", "space_group": "Pbcn", "property": "point defect", "of": {"defect": "S vacancy", "site": ["S", "8d", 0.0978, 0.3986, 0.1506]}, "method": {"name": "r²SCAN supercell at one k-point, searched from several starting structures in PBEsol, corrected for its size, and set against HSE06's band edges", "program": "VASP 6.6.1, with our DFT code for the band edges and the permittivity, and pydefect 0.10.1 for the correction", "known_error": "Seven anion vacancies' levels were 0.6 eV from measured ones on average; formation energies were 0.5 eV off for Schottky and Frenkel pairs, nearly all in halides, and a like calculation of neutral oxygen vacancies was 0.8 eV off."}, "notes": ["The remaining notes are on the crystal's structure and ground state.", "The gap in r²SCAN is typically 20 to 30% too narrow, by our tests."], "caution": "Some of these results are doubtful; see the notes after them.", "structure": {"cell": {"a": 7.646, "b": 10.226, "c": 7.686}, "sites": [["Th", "8d", 0.2325, 0.1461, 0.0203], ["S", "4c", 0, 0.7517, 0.25], ["S", "8d", 0.0978, 0.3986, 0.1506], ["S", "8d", 0.1381, 0.1082, 0.389]], "relaxed_in": "r²SCAN", "starting_structure": "a calculated one from the Materials Project"}, "values": {"host_band_gap_eV": 2.74, "stable_charges": [2, 0], "further_charges_may_be_stable": true, "transition_levels": [{"charges": "+2/0", "above_valence_band_eV": 0.3, "below_conduction_band_eV": 2.43}], "formation_energy_with_fermi_level_at_valence_band_top_eV": {"+2": 0.0, "+1": 0.56, "0": 0.6}, "formation_energy_with_fermi_level_in_mid_gap_eV": 0.6, "growth_for_these_energies": {"favours_the_defect": "most", "chemical_potentials_from_elements_at_0_K_eV": {"S": -0.15}, "in_equilibrium_with": ["solid ThS₂ from Alexandria"]}, "opposite_growth": {"chemical_potentials_from_elements_at_0_K_eV": {"S": 0.0}, "in_equilibrium_with": ["elemental S"], "adds_to_formation_energy_eV": 0.15}}, "ground_state": {"method": "r²SCAN", "program": "our DFT code", "energy_above_hull_meV_per_atom": 0, "magnetic_order": "none"}, "notes_on_the_results": {"notes": ["Charges from +2 to −2 were calculated, in a supercell of 56 atoms whose images lie 10.8 Å apart. There, at one mean-value k-point, away from Γ, VASP relaxed eleven defect structures with PBEsol, and then, with r²SCAN, the best at each charge that the defect held. A relaxation stops, often at its first step in the second functional, once it is predicted to gain under 4 meV more in the first or 8 meV in the second, and that gain is counted. One that runs out of steps may have up to 50 meV left. The size correction (after Kumagai and Oba) uses a static permittivity of 18 to 33 by axis. Of three sites it is on the one that is lowest at a charge of 0, by 0.47 and 2.96 eV in PBEsol. Its other charges were started only there, and on another site its levels may differ.", "Aligned by the mean electrostatic potential, HSE06's valence-band top lies 0.29 eV below r²SCAN's, and its conduction-band bottom 0.33 eV above r²SCAN's, whose gap is 2.11 eV with the supercell's settings. These values leave out spin–orbit coupling, which widens the ground state's gap by 0.02 eV. Unless it is said below, a deep level stays put while those edges move, so its depth changes by that edge's shift.", "The level (+2/0) takes more than one electron at once (negative U), and there the charge +1 lies 0.26 eV higher.", "At a charge of 0, its nearest S (at first 2.14 Å away) moves about 0.5 Å inwards. At a charge of +2, its nearest S (at first 2.14 Å away) moves by under 0.05 Å on average, and two S have formed a bond of 2.14 Å. At a charge of −2, its nearest S (at first 2.14 Å away) moves about 0.45 Å inwards.", "At a charge of −2 the defect can capture a hole from the valence-band top, which frees 1.93 eV. Its luminescence isn't settled, since its level (−1/−2) turns on whether one of its orbitals moves with a band edge, which is in doubt, so these numbers are only for information. The atoms then move, by 3.2 amu^½ Å in mass-weighted distance, and give 0.48 eV to phonons, so the emission peaks at 1.45 eV. Of that relaxation, 0.05 eV is the correction for the cell's size, mostly for the ions' polarisation beyond it. The motion and its forces are only those within the cell. By the forces that set off that motion, the phonons' mean energy is 27 meV, and so the Huang–Rhys factor is 18. That makes the band 0.27 eV wide at half its height in the cold, and 0.39 eV at 300 K. The two states' parabolas cross 1.1 eV up, which is the classical barrier to capture without light. Any error in HSE06's gap passes into these energies. This capture is at the level (−1/−2), 1.93 eV above the valence-band top and 0.81 eV below the conduction-band bottom. That isn't among the levels above, since the state at a charge of −1 misses being stable by 0.41 eV where it comes nearest. In that state, with one unpaired electron and 64% of the atoms' spin on four S, its nearest S (at first 2.14 Å away) moves about 0.5 Å inwards.", "Much of the conduction-band bottom lies on Th, whose 5f levels r²SCAN misplaces, so the defect's levels are less sure than usual.", "The charge −1 misses being stable by 0.41 eV. But its electron is taken to move with the conduction-band bottom from r²SCAN to HSE06, which adds 0.34 eV, while those at −2 aren't, in much the same structure. So it may be stable, and its energy and levels aren't settled. Whether a charge more negative than 0 is stable isn't known, since that turns on an energy that this method can't give.", "These numbers aren't settled, and are only for information. With the Fermi level at the valence-band top, the formation energy came out at 3.34 eV at a charge of −1 and 5.27 eV at −2. Counted from the valence-band top, the runs put the level (0/−2) at 2.33 eV.", "HSE06 often makes so wide a gap too narrow, by a few tenths of an eV or, in the widest, by over 2 eV, so levels may lie further from one edge or both than is given, and one just inside the true gap may be missed. The edges' error also passes into the formation energies of charged states, and of those with a shallow or localised carrier."]}, "run_times": {"this_property": ["Our DFT code, r²SCAN single point (28 atoms, 3×3×3 k-mesh): 25 s on 4 vCPUs (Intel Xeon).", "Our DFT code, HSE06 single point with band energies (28 atoms, 3×3×3 k-mesh, bands at 5 k-points): 3.5 min on 32 vCPUs (AMD EPYC).", "Our DFT code, r²SCAN single point with band energies (28 atoms, 32 k-points, bands at 4 k-points): 40 s on 4 vCPUs (Intel Xeon).", "Our DFT code, r²SCAN DFPT Γ-point phonons, permittivity and Born charges with their ground state (28 atoms, 36 k-points, 100-point k-mesh for the density and further k-points of its own for the field's response): 7.6 min on 16 vCPUs (Intel Xeon).", "pydefect, finite-size charge corrections, 14 runs: 1 to 4 s each on 4 vCPUs, summing to 26 s.", "Its runs, timed or not, include those on the perfect crystal, and any on an element, but not those behind its hull of competing phases."]}}